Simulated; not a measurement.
{"formula": "SrLa3Fe4O12", "space_group": "Pm", "property": "electric field gradients and quadrupole couplings", "method": {"name": "r²SCAN+U (U = 2.5 eV on Fe)", "program": "dft", "known_error": "In our tests on 74 crystals, none a known magnet or with a U, 83 quadrupole couplings lay typically 10% from the measured ones, but small ones can be far off, and in four salts with nearly degenerate d orbitals Fe's Mössbauer splittings were mostly 1.6 to 3 times too large."}, "notes": ["The gradients are for atoms at rest. Vzz is the tensor's principal value of largest size. A coupling is the size of eQVzz/h, for the isotope's tabulated quadrupole moment Q (Stone, IAEA, INDC(NDS)-0833, 2021). A site's number counts its element's sites in the structure's order.", "The gradients are those of the magnetic state, whose order, uneven filling of the orbitals or slight distortion can give a site a gradient or an asymmetry that the structure's symmetry forbids. Where it makes a site's atoms differ, the largest is given. An NQR line leaves out the hyperfine field of that order, which would split it.", "The remaining notes are on the crystal's structure and ground state.", "r²SCAN+U can choose the wrong magnetic order, or give one to a crystal that really has none."], "caution": "The crystal's structure or ground state is in some doubt; see the notes after the results.", "structure": {"cell": {"a": 5.54, "b": 7.851, "c": 5.522, "beta": 90.61}, "sites": [["Sr", "1a", -0.0003, 0, -0.0036], ["La", "1a", 0.4881, 0, 0.5014], ["La", "1b", 0.4932, 0.5, 0.4573], ["La", "1b", 0.987, 0.5, 0.9556], ["Fe", "2c", 0.4922, 0.2476, 0.9789], ["Fe", "2c", 0.9935, 0.248, 0.4768], ["O", "1a", 0.5502, 0, 0.9585], ["O", "1a", 0.9228, 0, 0.4787], ["O", "1b", 0.058, 0.5, 0.4777], ["O", "1b", 0.4232, 0.5, 0.9953], ["O", "2c", 0.2232, 0.2242, 0.7488], ["O", "2c", 0.2744, 0.2158, 0.26], ["O", "2c", 0.7206, 0.2925, 0.7051], ["O", "2c", 0.7661, 0.2863, 0.2047]], "relaxed_in": "r²SCAN+U (U = 2.5 eV on Fe)", "starting_structure": "a guess, made by putting other elements into another crystal's structure, and relaxing or resizing it with learned potentials"}, "values": {"sites": {"Sr": {"Vzz_1e21_V_per_m2": -3.55, "asymmetry": 0.1, "isotope": "87Sr", "quadrupole_coupling_size_MHz": 26.2, "highest_NQR_line_MHz": 4.36}, "La1": {"Vzz_1e21_V_per_m2": -11.5, "asymmetry": 0.26, "Vzz_axis": "at 42° to its shortest bond (to O)", "isotope": "139La", "quadrupole_coupling_size_MHz": 57.5, "highest_NQR_line_MHz": 12.2}, "La2": {"Vzz_1e21_V_per_m2": -11.8, "asymmetry": 0.44, "Vzz_axis": "at 37° to its shortest bond (to O)", "isotope": "139La", "quadrupole_coupling_size_MHz": 58.9, "highest_NQR_line_MHz": 12.4}, "La3": {"Vzz_1e21_V_per_m2": -7.81, "asymmetry": 0.04, "Vzz_axis": "at 27° to its shortest bond (to O)", "isotope": "139La", "quadrupole_coupling_size_MHz": 38.9, "highest_NQR_line_MHz": 8.34}, "Fe1": {"Vzz_1e21_V_per_m2": 1.62, "asymmetry": 0.24}, "Fe2": {"Vzz_1e21_V_per_m2": 1.97, "asymmetry": 0.07}, "O1": {"Vzz_1e21_V_per_m2": 5.59, "asymmetry": 0.42, "isotope": "17O", "quadrupole_coupling_size_MHz": 3.46, "highest_NQR_line_MHz": 1.0}, "O2": {"Vzz_1e21_V_per_m2": 5.28, "asymmetry": 0.19, "isotope": "17O", "quadrupole_coupling_size_MHz": 3.27, "highest_NQR_line_MHz": 0.974}, "O3": {"Vzz_1e21_V_per_m2": 4.81, "asymmetry": 0.31, "isotope": "17O", "quadrupole_coupling_size_MHz": 2.97, "highest_NQR_line_MHz": 0.876}, "O4": {"Vzz_1e21_V_per_m2": 4.74, "asymmetry": 0.1, "isotope": "17O", "quadrupole_coupling_size_MHz": 2.94, "highest_NQR_line_MHz": 0.879}, "O5": {"Vzz_1e21_V_per_m2": 7.59, "asymmetry": 0.29, "isotope": "17O", "quadrupole_coupling_size_MHz": 4.7, "highest_NQR_line_MHz": 1.39}, "O6": {"Vzz_1e21_V_per_m2": 5.14, "asymmetry": 0.05, "isotope": "17O", "quadrupole_coupling_size_MHz": 3.18, "highest_NQR_line_MHz": 0.953}, "O7": {"Vzz_1e21_V_per_m2": 4.74, "asymmetry": 0.35, "isotope": "17O", "quadrupole_coupling_size_MHz": 2.94, "highest_NQR_line_MHz": 0.861}, "O8": {"Vzz_1e21_V_per_m2": 6.92, "asymmetry": 0.05, "isotope": "17O", "quadrupole_coupling_size_MHz": 4.28, "highest_NQR_line_MHz": 1.28}}}, "ground_state": {"method": "r²SCAN+U", "program": "dft", "energy_above_hull_meV_per_atom": 11, "magnetic_order": "antiferromagnetic"}, "notes_on_the_results": {"notes": ["At Sr, Fe1, Fe2, O1, O2, O3, O4, O5, O6, O7 and O8, a coarser mesh of k-points may change the gradient by up to a quarter, or by 0.04 × 10²¹ V/m² where it is small.", "The remaining notes are on the crystal's structure and ground state.", "The electrons with a U may settle in several states, and this is the lowest that a search found in this cell.", "The ground state's Fermi level lies about 0.4 eV below a gap of about 1.5 eV, with 2 holes between them for every 40 atoms. A functional without exact exchange, or a high symmetry, can spread out a carrier that the real crystal traps.", "The crystal comes out as a metal with its U, which suits insulators: a U favours moments, and an order of charges or orbitals that would open a gap can be missed."]}, "run_times": {"this_property": ["r²SCAN+U single point with electric field gradients, 2 runs (40 atoms, spin-polarised): 98 s (108 k-points) and 3.7 min (200 k-points) on 16 vCPUs (Intel Xeon)."]}}